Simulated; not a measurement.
{"fragment": "C2H4", "formula": "C2H4", "face": "Mo(321)", "about": "Part of a network of reactions for the thermal atomic layer deposition of Mo on itself. The slab was cut from the crystal at rev-vdW-DF2's lattice (a = 3.149 Å), and is 8.2 Å thick, with its lowest 45% of atoms held. It has narrow (110) terraces, between close-packed steps. In rev-vdW-DF2's tests of this slab with Cl, CO and an adatom, a finer k-mesh than the energies' moved an energy of adsorption by up to 0.02 eV (0.9%), a wider cell (where the site was the same) by 0.010 eV (0.5%), and more held layers by 0.007 eV (0.4%), where the percentages are of those energies' mean size.", "method": "Plane-wave PAW DFT. rev-vdW-DF2 made the structures and vibrations, from starts that learned potentials proposed, and r²SCAN+rVV10, optB88-vdW and RPBE are single points on those structures. optB88-vdW is close kin to rev-vdW-DF2, so their agreement shows little, and RPBE has no dispersion, so it binds large fragments too weakly. A star marks what is adsorbed. Each fragment is alone in its cell on a clean face, where a film that grows is crowded and rough. Energies are electronic, with no zero-point energy unless they say so. The slab is Mo66, with its lowest 30 atoms held, in a cell of 1.11 nm² by 25 Å, with a dipole correction. Its k-mesh is 2×2 shifted for structures and 3×3 for energies, which are extrapolated from a Gaussian smearing of 0.2 eV. Each energy had a search for lower electronic states. rev-vdW-DF2's also tested for a magnet, and the other methods have spin only where it found one. Free molecules and solids were relaxed in rev-vdW-DF2 too, in cells and meshes of their own, and each method has one cutoff for them and the slab. Atoms count as bonded within 1.22 times the sum of their covalent radii plus 0.1 Å, and hollows of different stacking aren't told apart. Wavenumbers are with the slab held still, so by the reduced mass the stretch of a bond to one of its atoms is too low, by up to about half where that atom is much the lighter.", "search": "The learned potential PET-MAD relaxed 40 starts, which were made by docking it at random sites. It then tried 16 changes to the lowest. Another learned potential relaxed 96 more starts. DFT relaxed 3 of the proposed structures.", "known_errors": ["Against 9 binding energies of H, O and small molecules on Ru, Rh and Ir, derived from measurements, the mean absolute error was 0.33 eV (29% of the mean size) in rev-vdW-DF2, 0.49 (43%) in r²SCAN+rVV10, 0.33 (29%) in optB88-vdW and 0.29 (25%) in RPBE. In rev-vdW-DF2, all of them were too strong. RPBE's error is mostly that of NH₃ and two alkanes, which it binds too weakly or not at all. In rev-vdW-DF2, 7 differences between them of over 0.2 eV (0.61 on average) were 25% off, and 100% had the right sign. So rev-vdW-DF2 missed our pass mark (0.2 eV and 25%, with differences under 50% off and 85% right in sign). Trends between faces are barely tested. No measured case had a halogen, a precursor or a large ligand, or was on Mo or a compound.", "A random 75 early fragments were searched again, about three times as hard and from another seed. In rev-vdW-DF2 that found a state over 0.1 eV lower (3% of a mean formation energy) in 6 of them, by at most 0.8 eV. The larger ones among them had had about 50 to 65 starts on PET-MAD, where later ones have 112."], "adsorption_energy_eV": {"reaction": "C2H4(g) → C2H4*", "rev-vdW-DF2": -1.82, "r²SCAN+rVV10": -2.09, "optB88-vdW": -1.61, "RPBE": -0.79, "range": "1.30 eV, 82% of their mean size (0.48 eV without RPBE)", "signs": "agree"}, "formation_energy_eV": {"reaction": "2 CH4(g) → C2H4* + 2 H2(g)", "rev-vdW-DF2": 0.54, "r²SCAN+rVV10": 0.53, "optB88-vdW": 0.7, "RPBE": 1.63, "range": "1.10 eV, 129% of their mean size (0.17 eV without RPBE)", "signs": "agree"}, "desorption": {"about": "Whole, by detailed balance with an ideal gas, assuming that every collision sticks with no barrier, on 15 sites a nm². It may react sooner. The adsorbate's atoms vibrate harmonically on a rigid slab, with imaginary modes and those under 50 cm⁻¹ raised to that, which understates the entropy of what is loosely bound.", "°C": [200, 300, 400], "rev-vdW-DF2_zero_point_change_on_adsorbing_eV": -0.04, "free_energy_of_adsorption_at_10_Pa_eV": {"rev-vdW-DF2": [-0.62, -0.35, -0.09], "r²SCAN+rVV10": [-0.89, -0.63, -0.36], "optB88-vdW": [-0.42, -0.15, 0.11], "RPBE": [0.41, 0.67, 0.93]}, "log10_rate_constant_per_s": {"rev-vdW-DF2": [-2.4, 1.0, 3.4], "r²SCAN+rVV10": [-5.3, -1.4, 1.4], "optB88-vdW": [-0.3, 2.8, 4.9], "RPBE": [8.5, 10.0, 11.1], "range": [13.8, 11.4, 9.7], "range_without_RPBE": [5.0, 4.2, 3.5]}}, "in_rev-vdW-DF2": {"bonded": "C to 3 Mo (×2); H to 1 Mo (×3)", "bonds_to_the_slab_Å": {"C1–Mo(s)": [2.35, 2.36, 2.42], "H3–Mo(s)": [2.12], "C4–Mo(s)": [2.33, 2.33, 2.4], "H5–Mo(s)": [2.09], "H6–Mo(s)": [2.17]}, "own_bonds_Å": {"C1–H2": 1.13, "C1–H3": 1.14, "C1–C4": 1.52, "C4–H5": 1.14, "C4–H6": 1.13}, "bader_charge_e": -0.92, "bader_charges_e": {"C1": -0.43, "H2": 0.0, "H3": -0.03, "C4": -0.45, "H5": -0.02, "H6": 0.0}, "work_function_eV": {"clean": 4.45, "with_it": 4.21}, "d_band_centre_of_the_bonded_atoms_when_clean_eV": -0.19, "largest_move_of_a_slab_atom_Å": 0.11, "wavenumbers_cm-1": "252 285 334 346 392 588 634 881 1032 1107 1140 1155 1268 1268 2489 2524 2596 2683", "poses_and_their_eV_above_it_on_the_structures_mesh": [["C to 3 Mo (×2); H to 1 Mo (×3)", 0.0], ["C to 2 Mo (×2); H to 1 Mo", 0.1], ["C to 3 Mo; H to 1 Mo; C to 2 Mo", 0.13]], "structure_Å": "C1 0.00 0.00 0.96; H2 -0.79 0.41 1.65; H3 0.51 -0.84 1.54; C4 1.03 1.09 0.68; H5 2.03 0.77 1.13; H6 0.75 2.04 1.23; Mo(s) 0.04 0.49 -1.35; Mo(s) -2.12 -0.34 0.02; Mo(s) 0.03 -2.22 0.00; Mo(s) 1.00 2.96 -0.71; Mo(s) 2.97 0.98 -0.72"}, "run_times": ["a search for a fragment's poses with the learned potential PET-MAD (72 atoms): 157 s on 16 vCPUs (Intel Xeon).", "relaxations with a learned potential, and not DFT (72 atoms): 14 s on one shared H100.", "rev-vdW-DF2 relaxation of a slab, 4 runs (66 to 72 atoms): 29 to 185 s each on 16 vCPUs (AMD EPYC, Intel Xeon).", "rev-vdW-DF2 single point on a slab, with a search for lower electronic states, 4 runs (66 to 72 atoms): 16 to 1,061 s each on 16 vCPUs (AMD EPYC, Intel Xeon).", "r²SCAN+rVV10 single point on a slab, with a search for lower electronic states, 2 runs (66 to 72 atoms): 117 to 565 s each on 16 vCPUs (AMD EPYC, Intel Xeon).", "optB88-vdW single point on a slab, with a search for lower electronic states, 2 runs (66 to 72 atoms): 36 to 125 s each on 16 vCPUs (AMD EPYC, Intel Xeon).", "RPBE single point on a slab, with a search for lower electronic states, 2 runs (66 to 72 atoms): 34 to 80 s each on 16 vCPUs (AMD EPYC, Intel Xeon).", "rev-vdW-DF2 force constants of an adsorbate by finite differences in the DFT code (72 atoms): 509 s on 16 vCPUs (AMD EPYC)."]}